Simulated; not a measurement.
{"formula": "La3LuSe6", "space_group": "Pnnm", "property": "a calculation that gave no result", "of": "relaxed structure and ground state", "method": {"name": "MS2", "program": "VASP 6.6.1", "in_general": "The crystal is relaxed with density functional theory in VASP, a plane-wave PAW code, using MS2, a meta-GGA functional, with spin. DFT starts from a learned potential's guess (PET-MAD or PET-OMat) where that lies near the starting structure, and from the starting structure too where the guess goes far. A few collinear magnetic orders are tried wherever a moment survives, and the relaxation keeps the starting symmetry unless such an order lowers it. All this is at 0 K, for perfectly ordered crystals, without zero-point energy, spin–orbit coupling, a Hubbard U or long-range dispersion forces. VASP gives the energies, forces and stresses, and our own optimiser moves the atoms and the cell, with the stress corrected for the finite cutoff. In our tests, runs on one structure settled in states up to 0.17 eV per atom apart, and volumes were up to 8% too small."}, "notes": ["Its times may leave out other runs that it had begun."], "structure": {"relaxed_in": null, "starting_structure": "a measured one from the Crystallography Open Database", "before_relaxation": {"space_group": "Pnnm", "cell": {"a": 14.62, "b": 17.574, "c": 4.154}, "sites": [["La", "4g", 0.2483, 0.0998, 0], ["La", "4g", 0.3191, 0.8488, 0], ["La", "4g", 0.4509, 0.2814, 0], ["Lu", "2a", 0, 0, 0], ["Lu", "2c", 0, 0.5, 0], ["Se", "4g", 0.105, 0.2457, 0], ["Se", "4g", 0.1255, 0.8902, 0], ["Se", "4g", 0.1866, 0.7102, 0], ["Se", "4g", 0.1875, 0.4764, 0], ["Se", "4g", 0.4091, 0.5785, 0], ["Se", "4g", 0.4767, 0.1051, 0]]}}, "notes_on_the_results": {"notes": ["It was stopped before it finished."]}, "run_times": {"this_calculation": ["The learned potential PET-MAD, first guess at the structure, which DFT may not use (40 atoms): 10 s on 4 vCPUs (AMD EPYC).", "VASP, MS2 single point (40 atoms, 6 k-points, spin-polarised, light settings): 40 min on 16 vCPUs (Intel Xeon).", "The learned potential PET-OMat, finite-difference Hessian to precondition DFT's relaxation (40 atoms): 13 s on 4 vCPUs (AMD EPYC).", "VASP, MS2 relaxation, unfinished (40 atoms, 10 k-points): 6.0 h on 16 vCPUs (Intel Xeon).", "Together these used 107 vCPU-hours."]}}